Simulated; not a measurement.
{"material": "amorphous SiO₂/largely crystalline HfO₂ with an oxide layer of 75% Pa and 25% Nb", "family": "dipole layers between amorphous silica and largely crystalline hafnia", "design": {"dopant": "Nb", "codopant": "Pa", "share": 75}, "added_cations_1e14_per_cm2": {"Nb": 1.81, "Pa": 5.44}, "method": "Learned potentials made this structure. NEP89 quenched the two films, and PET-MAD relaxed them, and then, with every mass set to 25 u, melted the middle of the stack at 5000 K, held it at 3200 K for 4.5 ps, cooled it to 1400 K in 9 ps and then to 100 K, and relaxed it. r²SCAN at 500 eV (PAW, Γ point, dipole correction) then relaxed it for up to 12 steps, towards 0.12 eV/Å. Atoms tagged 0 stayed where the potentials put them, and those tagged 2 moved as one body. The undoped stacks' and crystalline oxides' values were calculated beforehand in the DFT code, with the same PAW files. A threshold shift is the vacuum step of a blank, which is the same stack with a layer of HfO₂, less this stack's.", "check_against_measurements": "This method missed its check: for six elements, differences between mean shifts were 0.32 V off, where 0.25 was allowed and predicting no change gives 0.44. That supports a large change's direction, and not its size. The other quantities are unchecked. No measured shift was compared for Nb. No measured shift was compared for Pa.", "limits": "There is no silicon channel, gate metal or fixed charge, and the layer was put at the interface by hand. The potentials have no explicit long-range electrostatics. PET-MAD's energies favour large dipoles more than r²SCAN's do, so it probably exaggerates differences between layers. The slab's free faces can set its gap. The melt's height is fixed by an assumed volume for each oxide, which the added thickness mostly repeats.", "note": "This is one small glass. Its step scatters from glass to glass by 0.6 to 1.2 V, depending on the layer, so only the mean of many is a prediction. A state's shares are as the DFT code divides it among the atoms, and another division would give other shares.", "zero_of_the_shifts": "The blank only adds HfO₂ to HfO₂, which should shift nothing, yet its vacuum step lies 0.26 ± 0.05 V from that of the stack with no layer, for an unknown cause. So the zero of these shifts is unsure by about that much, and those from the blank were mostly more negative than the measured ones. This layer's mean shift is negative from the blank and positive from the stack with no layer, so the calculation doesn't show which way it moves a threshold.", "threshold_shift_of_all_cells_V": {"mean": -0.155, "standard_error": 0.06, "cells": 128, "mean_from_the_stack_with_no_layer": 0.11}, "r2SCAN": {"vacuum_step_hafnia_less_silica_eV": -0.889, "slab_gap_eV": 2.607, "highest_filled_state_shares": {"O": 0.95, "Si": 0.0, "Hf": 0.04, "Pa": 0.0, "Nb": 0.0}, "lowest_empty_state_shares": {"O": 0.1, "Si": 0.0, "Hf": 0.0, "Pa": 0.89, "Nb": 0.0}, "threshold_shift_V": 0.116, "largest_force_left_eV_per_angstrom": 0.69, "dopants": {"Nb": {"effective_coordination_number": 4.42, "oxygen_bond_angstrom": 1.888, "share_of_its_oxygens_on_Si": 0.3, "share_of_its_oxygens_on_Hf": 0.5}, "Pa": {"effective_coordination_number": 5.73, "oxygen_bond_angstrom": 2.189, "share_of_its_oxygens_on_Si": 0.23, "share_of_its_oxygens_on_Hf": 0.46}}, "Si_O_Si_bridges": 42, "oxygens_on_one_Si": 12, "O_O_bonds": 0}, "structure_from_the_learned_potentials": {"cell_angstrom": [10.5, 10.5, 30.0], "elements": "O O O O O O Si O O O O Si O Si O O O O O O Si Si O O O Si O O Si Si O O Si O O O Si Si O O O Si O Si O Si O O O O O Si Si Si O O Si Si O Si O Si O Si O O O Si O O O Si O O O Hf O O O Hf Hf Hf O O O Hf Hf O O O O O O O O O O O Hf O O Hf O Hf O Hf O O Hf Hf O O Hf O O Hf Hf Hf O O O O O Hf Hf Hf O O O O O O Hf O O O Hf Hf O O Hf Hf O O Pa O O Nb O O O O O O O O Pa O O Pa O O O O O O Pa O Pa Pa O Nb", "tags": "1000110101101101010001000110101111010011010010111001100011011011001000101211222212112122121222211111122121122121211221122221211112122112111222121111111111111111111111111111", "positions_angstrom": [[10.118, 4.546, 12.947], [0.661, 9.747, 8.397], [6.392, 0.08, 6.132], [7.056, 6.276, 8.022], [7.601, 0.712, 14.688], [6.574, 4.747, 10.041], [3.548, 4.322, 8.644], [2.005, 2.498, 14.318], [1.014, 5.761, 5.774], [1.906, 9.328, 10.883], [8.405, 5.832, 16.69], [2.032, 4.522, 6.073], [6.841, 4.373, 15.145], [6.013, 8.876, 10.005], [0.21, 8.219, 6.279], [8.378, 2.257, 9.744], [8.786, 9.761, 7.122], [3.579, 5.412, 9.781], [6.623, 9.384, 8.547], [3.448, 2.837, 9.292], [7.683, 5.137, 8.953], [3.479, 1.886, 14.05], [4.848, 4.446, 7.675], [6.923, 8.059, 6.197], [3.56, 4.6, 5.422], [10.383, 6.142, 9.786], [5.162, 5.664, 11.879], [0.083, 6.417, 8.186], [1.551, 10.262, 9.646], [8.781, 2.547, 8.147], [4.226, 1.291, 12.706], [7.531, 6.022, 12.642], [2.69, 10.418, 16.289], [4.288, 3.252, 14.537], [0.452, 0.403, 6.019], [1.252, 2.827, 11.712], [10.4, 6.648, 6.576], [6.131, 1.59, 6.7], [0.754, 4.984, 10.528], [0.29, 7.438, 10.657], [1.228, 3.154, 5.624], [0.974, 4.376, 12.043], [7.602, 1.926, 7.259], [0.953, 1.858, 6.585], [2.951, 7.124, 11.55], [5.069, 4.354, 6.068], [8.812, 5.808, 9.946], [5.041, 7.565, 9.922], [9.292, 1.818, 12.094], [2.431, 1.623, 7.195], [10.278, 2.245, 7.64], [0.387, 1.5, 11.734], [7.896, 2.216, 11.325], [3.51, 1.493, 8.387], [5.62, 2.829, 5.748], [5.017, 1.381, 7.853], [5.45, 0.308, 12.173], [6.668, 5.021, 11.676], [8.871, 6.285, 6.089], [4.214, 6.468, 10.802], [0.572, 0.896, 10.26], [7.275, 6.494, 6.431], [6.781, 1.134, 11.71], [1.55, 7.933, 11.57], [2.263, 4.556, 7.685], [8.531, 4.134, 8.015], [5.125, 10.008, 10.79], [10.399, 9.663, 6.952], [6.222, 5.468, 5.676], [3.064, 0.186, 9.196], [1.041, 8.06, 13.082], [7.186, 9.444, 7.012], [0.714, 4.61, 16.059], [4.134, 10.227, 24.566], [4.172, 1.4, 20.968], [9.284, 7.862, 20.427], [9.371, 2.58, 22.565], [7.631, 7.787, 24.521], [7.637, 10.23, 24.569], [5.882, 3.828, 24.149], [5.857, 2.676, 20.462], [7.633, 1.169, 23.044], [5.884, 1.33, 19.027], [7.664, 9.176, 20.714], [4.132, 2.534, 24.516], [0.72, 0.39, 18.897], [4.137, 6.414, 23.043], [9.384, 0.05, 22.755], [3.61, 0.677, 15.13], [4.131, 4.977, 24.574], [4.183, 9.037, 20.72], [2.377, 2.574, 22.564], [0.637, 4.974, 24.579], [9.379, 7.828, 22.563], [5.886, 0.051, 22.752], [7.633, 1.426, 20.929], [7.319, 3.564, 12.06], [5.781, 1.801, 16.288], [2.285, 2.886, 20.399], [7.663, 6.591, 20.857], [0.573, 3.906, 20.672], [5.886, 9.079, 24.141], [5.88, 2.577, 22.561], [3.96, 5.248, 18.733], [7.632, 4.979, 24.578], [9.441, 2.811, 20.375], [7.552, 3.892, 20.355], [0.627, 2.532, 24.519], [9.381, 3.829, 24.153], [4.079, 0.026, 19.366], [5.885, 5.298, 22.759], [2.162, 4.092, 18.642], [7.634, 6.417, 23.049], [4.106, 6.536, 20.86], [2.36, 6.481, 14.996], [2.388, 9.076, 24.142], [0.638, 6.411, 23.046], [7.593, 0.1, 19.291], [7.791, 10.209, 17.211], [2.393, 7.823, 22.557], [7.626, 2.536, 24.522], [4.141, 7.785, 24.514], [9.385, 5.302, 22.766], [2.497, 7.773, 20.432], [4.134, 1.165, 23.041], [0.675, 5.32, 18.042], [9.74, 6.485, 18.982], [8.974, 9.628, 13.005], [0.635, 1.353, 20.821], [0.642, 7.782, 24.513], [3.923, 10.1, 17.295], [2.385, 5.296, 22.756], [9.385, 9.08, 24.146], [10.041, 9.336, 15.527], [5.677, 6.381, 18.894], [0.635, 10.223, 24.572], [5.92, 7.918, 20.325], [2.446, 4.434, 14.932], [4.197, 3.873, 20.206], [2.382, 0.048, 22.753], [0.633, 1.164, 23.046], [2.383, 3.828, 24.149], [7.103, 8.388, 15.346], [5.886, 7.826, 22.557], [9.662, 0.746, 14.449], [9.494, 4.061, 18.535], [2.511, 1.473, 19.009], [1.093, 7.746, 14.978], [9.531, 6.931, 14.505], [2.079, 9.48, 19.431], [1.311, 0.508, 16.899], [0.453, 7.158, 16.793], [0.739, 0.577, 13.009], [7.692, 7.736, 18.472], [5.819, 9.738, 13.363], [9.329, 2.753, 15.054], [7.73, 5.343, 18.727], [3.897, 4.733, 16.593], [5.828, 9.41, 18.931], [6.137, 10.267, 15.848], [2.265, 9.088, 15.47], [9.799, 9.297, 18.999], [9.347, 1.359, 18.944], [5.975, 3.997, 17.991], [7.217, 8.47, 11.032], [2.41, 6.579, 18.74], [8.956, 8.154, 16.961], [2.164, 4.892, 12.982], [7.69, 8.17, 13.097], [9.127, 4.838, 14.79], [0.643, 7.148, 20.989], [5.532, 3.647, 16.138]]}, "structure_after_r2SCAN": {"cell_angstrom": [10.5, 10.5, 30.0], "elements": "O O O O O O Si O O O O Si O Si O O O O O O Si Si O O O Si O O Si Si O O Si O O O Si Si O O O Si O Si O Si O O O O O Si Si Si O O Si Si O Si O Si O Si O O O Si O O O Si O O O Hf O O O Hf Hf Hf O O O Hf Hf O O O O O O O O O O O Hf O O Hf O Hf O Hf O O Hf Hf O O Hf O O Hf Hf Hf O O O O O Hf Hf Hf O O O O O O Hf O O O Hf Hf O O Hf Hf O O Pa O O Nb O O O O O O O O Pa O O Pa O O O O O O Pa O Pa Pa O Nb", "tags": "1000110101101101010001000110101111010011010010111001100011011011001000101211222212112122121222211111122121122121211221122221211112122112111222121111111111111111111111111111", "positions_angstrom": [[9.978, 4.446, 12.593], [0.661, 9.747, 8.397], [6.392, 0.08, 6.132], [7.056, 6.276, 8.022], [7.854, 0.866, 14.444], [6.574, 4.65, 9.989], [3.548, 4.322, 8.644], [2.632, 2.669, 13.942], [1.014, 5.761, 5.774], [1.943, 9.203, 10.78], [8.925, 5.901, 16.426], [2.032, 4.522, 6.073], [7.553, 4.222, 15.017], [6.187, 8.746, 10.005], [0.21, 8.219, 6.279], [8.522, 2.252, 9.738], [8.786, 9.761, 7.122], [3.551, 5.458, 9.73], [6.623, 9.384, 8.547], [3.448, 2.837, 9.292], [7.683, 5.137, 8.953], [4.081, 2.048, 13.74], [4.848, 4.446, 7.675], [6.923, 8.059, 6.197], [3.56, 4.6, 5.422], [10.39, 6.077, 9.752], [5.067, 5.331, 11.868], [0.083, 6.417, 8.186], [1.572, 10.224, 9.633], [8.781, 2.547, 8.147], [4.685, 1.356, 12.41], [7.437, 5.958, 12.454], [3.272, 10.537, 15.89], [4.947, 3.374, 14.222], [0.452, 0.403, 6.019], [1.421, 2.827, 11.622], [10.4, 6.648, 6.576], [6.131, 1.59, 6.7], [0.789, 4.857, 10.318], [0.353, 7.265, 10.758], [1.228, 3.154, 5.624], [0.944, 4.345, 11.873], [7.602, 1.926, 7.259], [0.953, 1.858, 6.585], [3.119, 7.122, 11.553], [5.069, 4.354, 6.068], [8.811, 5.805, 9.947], [5.304, 7.369, 10.021], [9.46, 1.838, 12.118], [2.431, 1.623, 7.195], [10.278, 2.245, 7.64], [0.541, 1.514, 11.749], [8.066, 2.12, 11.301], [3.51, 1.493, 8.387], [5.62, 2.829, 5.748], [5.017, 1.381, 7.853], [5.773, 0.165, 12.071], [6.616, 4.817, 11.629], [8.871, 6.285, 6.089], [4.311, 6.354, 10.813], [0.626, 0.835, 10.306], [7.275, 6.494, 6.431], [7.131, 0.842, 11.498], [1.677, 7.835, 11.528], [2.263, 4.556, 7.685], [8.531, 4.134, 8.015], [5.248, 9.812, 10.802], [10.399, 9.663, 6.952], [6.222, 5.468, 5.676], [3.064, 0.186, 9.196], [1.221, 8.012, 13.051], [7.186, 9.444, 7.012], [1.393, 4.606, 15.843], [4.82, 10.352, 24.068], [4.821, 1.525, 20.465], [9.942, 7.944, 19.945], [10.057, 2.706, 22.067], [8.317, 7.912, 24.023], [8.323, 10.355, 24.071], [6.568, 3.954, 23.651], [6.528, 2.802, 19.967], [8.319, 1.295, 22.546], [6.573, 1.346, 18.637], [8.3, 9.296, 20.232], [4.818, 2.66, 24.018], [1.38, 0.431, 18.464], [4.823, 6.54, 22.545], [10.07, 0.176, 22.257], [4.199, 0.868, 14.846], [4.817, 5.103, 24.076], [4.904, 9.144, 20.197], [3.063, 2.7, 22.066], [1.323, 5.099, 24.081], [10.065, 7.954, 22.065], [6.572, 0.177, 22.254], [8.357, 1.519, 20.414], [7.253, 3.368, 11.999], [6.15, 1.823, 16.161], [3.018, 2.93, 19.891], [8.284, 6.687, 20.413], [1.257, 4.085, 19.863], [6.572, 9.205, 23.643], [6.566, 2.703, 22.063], [4.651, 5.364, 18.43], [8.318, 5.104, 24.08], [10.097, 2.863, 19.863], [8.258, 3.979, 20.024], [1.313, 2.657, 24.021], [10.067, 3.954, 23.655], [4.788, 0.128, 18.898], [6.571, 5.424, 22.261], [3.012, 4.06, 18.148], [8.32, 6.543, 22.551], [4.804, 6.647, 20.334], [3.202, 6.577, 14.636], [3.074, 9.202, 23.644], [1.324, 6.537, 22.548], [8.302, 0.173, 18.8], [8.562, 10.302, 16.645], [3.079, 7.949, 22.059], [8.312, 2.661, 24.024], [4.827, 7.91, 24.016], [10.071, 5.427, 22.269], [3.156, 7.867, 19.966], [4.82, 1.291, 22.543], [1.344, 5.184, 17.905], [10.35, 6.442, 18.638], [9.2, 9.548, 13.031], [1.311, 1.508, 20.325], [1.328, 7.908, 24.015], [4.471, 10.127, 16.9], [3.071, 5.422, 22.258], [10.071, 9.206, 23.649], [10.741, 9.227, 15.257], [6.348, 6.511, 18.373], [1.321, 10.349, 24.074], [6.613, 8.036, 19.792], [3.011, 4.549, 14.66], [4.849, 4.004, 19.93], [3.068, 0.174, 22.255], [1.319, 1.289, 22.548], [3.069, 3.953, 23.651], [7.557, 8.396, 15.184], [6.572, 7.952, 22.059], [9.891, 0.653, 14.476], [10.006, 4.025, 18.046], [3.195, 1.501, 18.509], [1.875, 7.792, 14.817], [9.589, 6.841, 14.172], [2.719, 9.542, 18.992], [1.867, 0.568, 16.455], [1.033, 7.058, 16.385], [0.949, 0.654, 13.048], [8.388, 7.813, 18.192], [6.119, 9.692, 13.34], [10.007, 2.695, 14.968], [8.326, 5.399, 18.424], [4.609, 4.867, 16.267], [6.514, 9.484, 18.265], [6.563, 10.261, 15.614], [3.028, 9.191, 15.031], [10.466, 9.344, 18.526], [10.025, 1.4, 18.44], [6.536, 3.959, 17.863], [7.48, 8.442, 10.939], [2.996, 6.576, 18.371], [9.5, 8.088, 16.519], [1.939, 5.056, 12.936], [8.097, 7.94, 12.934], [9.712, 4.746, 14.687], [1.314, 7.243, 20.499], [6.092, 3.642, 15.93]]}, "run_times": ["melt and quench of 2 cells with the learned potential PET-MAD, 64 runs (172 atoms): 2,257 to 5,533 s each on 4 vCPUs (AMD EPYC, Intel Xeon).", "r²SCAN relaxation, 128 runs (172 atoms): 308 to 2,374 s each on 16 vCPUs (AMD EPYC, Intel Xeon).", "HSE06 single point, 4 runs (172 atoms): 555 to 691 s each on 16 vCPUs (AMD EPYC)."]}